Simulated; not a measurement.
{"formula": "ZnGaVO4", "space_group": "C2/m", "property": "refractive index and optical absorption", "method": {"name": "r²SCAN+U by independent particles, moved to HSE06's gap, without excitons, local fields, phonons or spin–orbit coupling", "program": "dft", "known_error": "We have no test on magnets, and in our tests on 54 other crystals with direct gaps over 1.2 eV, it missed the refractive index measured below the gap by 3% on average."}, "notes": ["The onsets share the error of HSE06's gap. In our tests on seven magnetic oxides of Ti or V, HSE06's gap was 0.9 to 2.2 eV wider than the measured one.", "The remaining notes are on the crystal's structure and ground state.", "In our tests on oxides, the gap in r²SCAN with a U missed measured ones by 0.5 eV on average, and was about as often too wide as too narrow.", "r²SCAN+U can choose the wrong magnetic order, or give one to a crystal that really has none.", "With a U, an order of the d orbitals can distort a crystal far more than it really does."], "caution": "Some of these results are doubtful; see the notes after them.", "values": {"refractive_index_at_long_wavelengths": 1.99, "electronic_permittivity": 3.94, "refractive_index_at_589_nm": 2.04, "refractive_index_at_589_nm_by_polarisation": {"perpendicular to the bc plane": 1.97, "along c": 2.02, "along b": 2.14}, "birefringence_at_long_wavelengths": 0.11, "birefringence_at_589_nm": 0.167, "abbe_number": 15, "onset_of_direct_absorption_at_1_per_μm_eV": 2.85, "onset_above_band_gap_eV": 0.07, "onset_of_direct_absorption_at_10_per_μm_eV": 5.39, "direct_absorption_at_589_nm_per_μm": 0, "efficiency_of_an_ideal_solar_cell_0.5_μm_thick_by_direct_absorption_percent": 5.8}, "structure": {"cell": {"a": 10.323, "b": 5.893, "c": 5.875, "beta": 124.44}, "sites": [["Zn", "4i", 0.3759, 0, 0.6259], ["Ga", "2a", 0, 0, 0], ["Ga", "2c", 0, 0, 0.5], ["V", "4e", 0.25, 0.25, 0], ["O", "4i", 0.2347, 0, 0.7538], ["O", "4i", 0.2376, 0, 0.2171], ["O", "8j", 0.0087, 0.2259, 0.7594]], "relaxed_in": "r²SCAN+U (U = 1 eV on V)", "starting_structure": "a calculated one from the Alexandria database"}, "ground_state": {"method": "r²SCAN+U", "program": "dft", "energy_above_hull_meV_per_atom": 16, "magnetic_order": "antiferromagnetic"}, "notes_on_the_results": {"notes": ["Every transition is moved up by 1.51 eV, which makes the least direct gap 2.85 eV, as in HSE06. The band gap in HSE06 is 2.78 eV, and without phonons nothing is absorbed between the two.", "The transition across r²SCAN+U's least direct gap is forbidden or nearly so: its Kane energy 2|p|²/m is under 0.01 eV. The first transition at that point whose mean Kane energy is 1 eV or more lies 2.53 eV higher.", "Some polarisation reaches 1 per μm at 2.85 eV, and each has done so by 4.46 eV. But they don't all reach it at once until 4.72 eV.", "Up to 10 eV, the mean ε₂, smoothed, has peaks of 1.0 at 3.0 eV and 5.4 at 9.0 eV.", "The mean indices, the absorption, its onsets and the efficiency are from n and k averaged over the three principal polarisations, whose permittivities are the eigenvalues of the complex tensor. The electronic permittivity is the mean of those eigenvalues in the static limit, and so needn't be the mean index squared.", "Sunlight (AM1.5G) offers 3.2 mA/cm² above the band gap of 2.78 eV, of which a film 500 nm thick on a mirror, with no reflection at its front, absorbs 2.6 by direct transitions. With only the radiative loss of a perfect absorber with that gap, a film's efficiency would be 5.8%. That is as uncertain as the absorption near the edge.", "The shift exceeds the gap that it corrects, so the strength of the absorption near the edge is uncertain. Where that absorption is strong, the index is uncertain too, even at long wavelengths. In a magnet one shift for all transitions is crude, and those within an ion's own shell, which colour many such crystals, are missing.", "The remaining notes are on the crystal's structure and ground state.", "The crystal's structure is within 0.1 Å of space group Imma.", "The crystal's relaxation began in space group Imma with 14 atoms in the primitive cell, and didn't keep that symmetry."]}, "run_times": {"this_property": ["HSE06 single point with band energies (28 atoms, 24 k-points, bands at 6 k-points, spin-polarised): 92 s on 16 vCPUs (AMD EPYC).", "r²SCAN+U single point with independent-particle optics, 2 runs (28 atoms, 140 k-points, spin-polarised): 78 s (1 k-point for the optics, 55 empty bands) and 32 min (91 empty bands) on 16 vCPUs (AMD EPYC).", "Together these used 9.2 vCPU-hours."]}}